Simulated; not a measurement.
{"formula": "AlV2Se4", "space_group": "Fd-3m", "property": "magnetic moments under pressure", "method": {"name": "r²SCAN, from cells of slightly less and more volume with the shape and atoms relaxed, at 0 K", "program": "dft", "known_error": "In our tests of r²SCAN on three strongly magnetic metals, the net moment's fall with pressure was within 12% of the measured one in two of them, but three times too small in YFe₂, and in 29 crystals whose d ln m/d ln V was 1 or more, another meta-GGA found no magnetic order in half, and typically differed by a factor of two in the rest."}, "notes": ["The remaining notes are on the crystal's structure and ground state.", "Without a U, r²SCAN can turn an insulating sulfide or selenide with moments into a metal, as r²SCAN did GaV₄S₈ in our tests, though most such metals had no gap in HSE06 either.", "r²SCAN can give a metal moments that are too large, or that the real one lacks, and can choose the wrong order."], "caution": "Some of these results are doubtful; see the notes after them.", "structure": {"origin_choice": 2, "cell": {"a": 10.608}, "sites": [["Al", "8a", 0.125, 0.125, 0.125], ["V", "16d", 0.5, 0.5, 0.5], ["Se", "32e", 0.2557, 0.2557, 0.2557]], "relaxed_in": "r²SCAN", "starting_structure": "a calculated one from the Alexandria database"}, "values": {"log_moment_slope_with_log_volume": 0.32, "hydrostatic_bulk_modulus_GPa": 80.3}, "ground_state": {"method": "r²SCAN", "program": "dft", "energy_above_hull_meV_per_atom": 31, "magnetic_order": "antiferromagnetic"}, "notes_on_the_results": {"notes": ["With 2% less and more volume (steps of 0.02 in ln V), and the shape and atoms relaxed, in the same magnetic order, the pressure changes by +1.68 and −1.54 GPa, which is a bulk modulus of 80.3 GPa.", "The integral of the spin density's size, which is 0.76 μB per atom, changes by −0.67% when squeezed and by +0.63% when stretched, so d ln m/d ln V is 0.32.", "Its elastic constants didn't settle whether the structure is mechanically stable, and these results are for it with its symmetry kept."]}, "run_times": {"this_property": ["r²SCAN relaxation in a fixed cell, 7 runs (28 atoms, 150 k-points, spin-polarised): from 59 s (1 step) to 2.7 min (4 steps) on 16 vCPUs (Intel Xeon), summing to 10 min."]}}